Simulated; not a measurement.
{"subject": "a clean grain boundary", "material": "Au (fcc)", "boundary": "Σ13 (510)[001] symmetric tilt boundary", "method": "Plane-wave PAW DFT in our DFT code, at 0 K, without vibrations or spin–orbit coupling. The cell is a periodic bicrystal of 126 atoms, with two equivalent boundaries about 13 Å apart. r²SCAN relaxed its atoms (to 0.01 eV/Å, from a shaken start in place of the program's test for saddles) and its third vector, with the other two held at r²SCAN's bulk lattice. The boundary's energy is the bicrystal's excess over the perfect crystal, on the same k-points in the plane. The work of separation is the energy to part one boundary into two faces in the same repeat, so it has no plastic work and no larger reconstruction. The faces are as the cut leaves them, and may keep part of the boundary. r²SCAN relaxed the faces on a coarser mesh, and their energy is on the bicrystal's. The values in PBEsol and RPBE are single points on r²SCAN's structures, scaled evenly to each method's own bulk volume. The bicrystal's mesh has 40 k-points, a Gaussian smearing of 0.15 eV is extrapolated to none, and the smooth cutoff's middle is 450 eV in r²SCAN, 450 eV in PBEsol and 450 eV in RPBE. The search for lower electronic states was on for these energies.", "search": "Potentials only proposed the structures. 1,935 trials, many with annealing, varied the grains' slide and the boundary's number of atoms, in repeats of up to 2 coincidence cells. Most ran on the learned potential NEP89, and the learned potential PET-MAD ranked the best. The first two searches, which were independent, ended on the same energy. r²SCAN relaxed 5 candidates, and this is the lowest that ended soundly, or the simplest within 0.003 J/m² plus 0.7% of it. The cut is the weakest that the potential found among 108 flat and wavy ones, with the two weakest compared in r²SCAN.", "lab_check": "This sort missed its lab check, of clean boundaries in metals. The median of three of our higher-energy boundaries stood for a polycrystal. The energies were measured hot, and ours are at 0 K. Works of separation are unchecked.", "our_tests": "These are of samples from all our crystals. Of 62 boundaries searched again, about three times as long and from other seeds, 4 fell by 3 to 5% in energy and no other by over 1%. In 30, grains 1.7 times as thick changed the energy by 1.3% on average (at most 6.5%), and the excess volume by 0.03 Å (10% of its mean). Relaxing 13 again, with no symmetry and the program's own tolerances and test for saddles, left 12 within 0.5%, while one grain of the other transformed. On six, VASP's r²SCAN was within 3% of our DFT code's in the work of separation, and in the energy within 4%, or 0.003 J/m² for a twin of 0.02.", "geometry": {"relation": "The upper grain is the lower one turned by 180° about the boundary's normal.", "disorientation_deg": 22.6, "lower_grain's_directions": {"x": "[001]", "y": "[1-50]"}, "r²SCAN_lattice_constants_A": [4.124, 4.124, 4.124], "in_series": ["symmetric tilt about [001], at 22.6° (the tilt angle, which is 0° on (100))"]}, "boundary_energy_J_m2": {"r²SCAN": 0.407, "PBEsol": 0.548, "RPBE": 0.342}, "work_of_separation_J_m2": {"r²SCAN": 1.76, "PBEsol": 1.93, "RPBE": 1.02}, "agreement": "The methods agree on the sign of the boundary's energy, and span 51% of r²SCAN's value. The methods agree on the sign of the work of separation, and span 52% of r²SCAN's value.", "r²SCAN_plain_faces": {"about": "r²SCAN relaxed the perfect crystal's slab, 14 Å thick or more and in its smallest repeat, at the flat cut on this plane that the potential found weakest. Where the grains' planes differ, it's the mean of their two slabs. The work to those faces is the work of that cleaving less the boundary's energy.", "work_of_cleaving_the_perfect_crystal_J_m2": 2.17, "work_of_separation_to_those_faces_J_m2": 1.76}, "r²SCAN_form": {"about": "A bond joins atoms within 3.52 Å. An atom is disturbed if its nearest shells, of twelve or more atoms, lie, as a root mean square, over a tenth of the shortest bond from their places in either grain. A hole's radius is the distance from its middle to the nearest nucleus. Counts are for one boundary.", "excess_volume_A3_per_A2": 0.32, "repeat_in_coincidence_cells": 2, "repeat's_area_A2": 86.7, "the_boundary's_plane_is": "no mirror or glide plane", "disturbed_atoms_per_nm2": 26.5, "net_bonds_missing_per_nm2": 16.1, "bonds_cut_in_separation_per_nm2": 45.0, "shortest_distances_A": {"bicrystal": {"Au–Au": 2.69}, "bulk": {"Au–Au": 2.92}}, "roomiest_hole's_radius_A": {"bicrystal": 2.31, "bulk": 2.06}}, "r²SCAN_sites": {"about": "The 12 most disturbed of the boundary's unlike sites, and then the bulk's.", "columns": ["element", "height_over_the_boundary_A", "in_each_repeat", "bonds", "shortest_bond_A", "mean_bond_A", "voronoi_volume_A3", "bader_charge_e"], "rows": [["Au", -0.54, 2, 10, 2.72, 2.92, 19.2, -0.01], ["Au", 0.2, 1, 10, 2.69, 2.87, 18.3, -0.03], ["Au", 1.3, 1, 10, 2.82, 2.92, 19.4, 0.01], ["Au", 0.44, 2, 11, 2.79, 3.02, 19.9, 0.02], ["Au", 1.42, 1, 10, 2.69, 2.97, 19.8, -0.01], ["Au", 0.59, 2, 11, 2.77, 2.88, 17.3, -0.02], ["Au", -2.15, 2, 10, 2.72, 2.9, 19.0, -0.01], ["Au", 2.13, 2, 11, 2.74, 2.88, 17.6, -0.02], ["Au", -1.26, 1, 11, 2.77, 2.88, 17.5, -0.01], ["Au", -1.29, 1, 10, 2.74, 2.84, 17.3, -0.03], ["Au", -2.86, 1, 11, 2.74, 2.87, 17.4, -0.02], ["Au", -1.43, 1, 12, 2.8, 3.0, 19.0, 0.01], ["Au", "bulk", null, 12, 2.92, 2.92, 17.5, 0.0]]}, "r²SCAN_other_forms": [{"repeat_in_coincidence_cells": 1, "boundary_energy_J_m2": 0.413, "excess_volume_A3_per_A2": 0.34}, {"repeat_in_coincidence_cells": 2, "boundary_energy_J_m2": 0.42, "excess_volume_A3_per_A2": 0.33}], "r²SCAN_structure": {"about": "The relaxed bicrystal, in Cartesian Å. One boundary lies at z = 13.06, and the other at about 0.", "cell": [[8.249, 0.0, 0.0], [0.0, 10.515, 0.0], [0.0, 0.0, 26.117]], "atoms": ["Au 2.06 5.35 0.20", "Au 4.26 9.16 0.44", "Au 8.11 9.16 0.44", "Au 8.25 3.03 0.59", "Au 4.12 3.03 0.59", "Au 6.19 0.88 0.61", "Au 2.06 0.81 0.71", "Au 6.19 7.30 1.30", "Au 2.06 7.74 1.42", "Au 4.11 5.43 2.13", "Au 0.01 5.43 2.13", "Au 6.19 3.34 2.45", "Au 2.06 3.30 2.47", "Au 4.16 1.20 2.71", "Au 8.22 1.20 2.71", "Au 6.19 9.72 2.87", "Au 2.06 9.88 3.13", "Au 4.13 7.89 3.41", "Au 8.25 7.89 3.41", "Au 6.19 5.80 3.98", "Au 2.06 5.82 4.04", "Au 4.12 3.71 4.43", "Au 0.00 3.71 4.43", "Au 6.19 1.64 4.74", "Au 2.06 1.68 4.80", "Au 4.16 10.19 5.13", "Au 8.22 10.19 5.13", "Au 6.19 8.21 5.48", "Au 2.06 8.22 5.51", "Au 8.23 6.19 5.97", "Au 4.14 6.19 5.97", "Au 6.19 4.10 6.38", "Au 2.06 4.12 6.43", "Au 8.23 2.08 6.81", "Au 4.14 2.08 6.81", "Au 6.19 0.10 7.17", "Au 2.06 0.08 7.18", "Au 8.24 8.61 7.56", "Au 4.14 8.61 7.56", "Au 2.06 6.60 7.92", "Au 6.19 6.57 7.97", "Au 8.19 4.50 8.38", "Au 4.18 4.50 8.38", "Au 2.06 2.44 8.83", "Au 6.19 2.46 8.90", "Au 8.24 0.51 9.26", "Au 4.13 0.51 9.26", "Au 6.19 9.08 9.55", "Au 2.06 9.04 9.57", "Au 4.13 6.93 9.95", "Au 8.24 6.93 9.95", "Au 2.06 4.86 10.20", "Au 6.19 4.86 10.49", "Au 4.15 2.84 10.91", "Au 8.22 2.84 10.91", "Au 2.06 0.98 11.40", "Au 6.19 1.06 11.63", "Au 4.14 9.52 11.65", "Au 8.23 9.52 11.65", "Au 6.19 7.47 11.77", "Au 2.06 7.37 11.80", "Au 3.50 4.93 12.52", "Au 0.62 4.93 12.52", "Au 6.19 5.17 13.25", "Au 3.99 1.35 13.49", "Au 0.14 1.35 13.49", "Au 0.00 7.49 13.65", "Au 4.12 7.49 13.65", "Au 2.06 9.64 13.67", "Au 6.19 9.71 13.77", "Au 2.06 3.22 14.36", "Au 6.19 2.77 14.48", "Au 4.14 5.09 15.18", "Au 8.23 5.09 15.18", "Au 2.06 7.18 15.51", "Au 6.19 7.21 15.53", "Au 4.09 9.31 15.77", "Au 0.03 9.31 15.77", "Au 2.06 0.79 15.92", "Au 6.19 0.64 16.18", "Au 4.12 2.63 16.47", "Au 0.00 2.63 16.47", "Au 2.06 4.71 17.04", "Au 6.19 4.70 17.10", "Au 4.13 6.80 17.49", "Au 8.25 6.80 17.49", "Au 2.06 8.87 17.80", "Au 6.19 8.83 17.86", "Au 4.09 0.33 18.18", "Au 0.03 0.33 18.18", "Au 2.06 2.31 18.53", "Au 6.19 2.29 18.57", "Au 0.02 4.32 19.02", "Au 4.11 4.32 19.02", "Au 2.06 6.41 19.44", "Au 6.19 6.40 19.49", "Au 0.01 8.43 19.87", "Au 4.11 8.43 19.87", "Au 2.06 10.42 20.23", "Au 6.19 10.43 20.23", "Au 0.01 1.91 20.62", "Au 4.11 1.91 20.62", "Au 6.19 3.92 20.98", "Au 2.06 3.95 21.03", "Au 0.06 6.02 21.44", "Au 4.07 6.02 21.44", "Au 6.19 8.08 21.89", "Au 2.06 8.05 21.95", "Au 0.01 10.01 22.32", "Au 4.12 10.01 22.32", "Au 2.06 1.43 22.61", "Au 6.19 1.47 22.63", "Au 4.11 3.59 23.01", "Au 0.01 3.59 23.01", "Au 6.19 5.65 23.26", "Au 2.06 5.66 23.55", "Au 4.10 7.68 23.97", "Au 0.03 7.68 23.97", "Au 6.19 9.53 24.46", "Au 2.06 9.46 24.69", "Au 4.11 0.99 24.70", "Au 0.02 0.99 24.70", "Au 2.06 3.04 24.83", "Au 6.19 3.14 24.86", "Au 4.75 5.58 25.58", "Au 7.63 5.58 25.58"]}, "run_times": ["search for the boundary's low forms, on the learned potential NEP89 (in LAMMPS) and the learned potential PET-MAD, 2 runs: 364 to 709 s each on 16 vCPUs (AMD EPYC, Intel Xeon).", "r²SCAN relaxation of the bulk, in our DFT code (1 atoms): 11 s on 16 vCPUs (AMD EPYC).", "r²SCAN relaxation of one form of the boundary, with single points of it and of the perfect crystal, in our DFT code, 5 runs (60 to 128 atoms): 268 to 1,307 s each on 16 vCPUs (AMD EPYC, AMD EPYC 9755, Intel Xeon).", "r²SCAN single points of the bicrystal and the perfect crystal, in our DFT code, 2 runs (126 to 128 atoms): 2,252 to 2,370 s each on 32 vCPUs (AMD EPYC 9755, Intel Xeon).", "search for the weakest cut, on the learned potential PET-MAD (126 atoms): 200 s on 16 vCPUs (AMD EPYC).", "r²SCAN relaxation and single point of the cleaved cell, in our DFT code, 2 runs (126 atoms): 1,009 to 1,714 s each on 32 vCPUs (AMD EPYC, AMD EPYC 9755).", "PBEsol relaxation of the bulk, in our DFT code (1 atoms): 11 s on 16 vCPUs (AMD EPYC).", "PBEsol single points of the bicrystal and the perfect crystal, in our DFT code, in which at least one calculation stopped for want of memory: 2,524 s on 16 vCPUs (Intel Xeon).", "PBEsol single points of the bicrystal and the perfect crystal, in our DFT code (126 atoms): 1,183 s on 32 vCPUs (AMD EPYC 9755).", "PBEsol single point of the cleaved cell, in our DFT code (126 atoms): 488 s on 32 vCPUs (Intel Xeon).", "RPBE relaxation of the bulk, in our DFT code (1 atoms): 11 s on 16 vCPUs (AMD EPYC).", "RPBE single points of the bicrystal and the perfect crystal, in our DFT code, in which at least one calculation stopped for want of memory: 2,056 s on 16 vCPUs (Intel Xeon).", "RPBE single points of the bicrystal and the perfect crystal, in our DFT code (126 atoms): 1,796 s on 32 vCPUs (AMD EPYC 9755).", "RPBE single point of the cleaved cell, in our DFT code (126 atoms): 661 s on 32 vCPUs (Intel Xeon).", "r²SCAN single points of the bicrystal and the perfect crystal, in our DFT code (64 atoms): 2,745 s on 16 vCPUs (Intel Xeon).", "search for the perfect crystal's weakest flat cut, on the learned potential PET-MAD (35 atoms): 23 s on 8 vCPUs (AMD EPYC).", "r²SCAN relaxation and single point of the cleaved cell, in our DFT code (35 atoms): 286 s on 16 vCPUs (AMD EPYC)."]}